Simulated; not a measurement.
{"formula": "C10H10N12O2Zn", "space_group": "P2_1/c", "property": "electric field gradients and quadrupole couplings", "method": {"name": "r²SCAN+rVV10", "program": "dft", "known_error": "In our tests on 74 crystals, 83 quadrupole couplings of various elements lay typically 10% from the measured ones, and within 25% four times in five, though small ones can be far off."}, "notes": ["The gradients are for atoms at rest. Vzz is the tensor's principal value of largest size. A coupling is the size of eQVzz/h, for the isotope's tabulated quadrupole moment Q (Stone, IAEA, INDC(NDS)-0833, 2021). A site's number counts its element's sites in the structure's order.", "Our tests had no ²H, and no ¹⁴N in a molecule. Where water or a CH₃, NH₃ or NH₄ group turns, a measured coupling is an average, and can be far smaller.", "The remaining notes are on the crystal's structure and ground state.", "In a crystal of molecules, the gap in r²SCAN+rVV10 was typically 35 to 45% narrower than by G₀W₀ in our tests."], "caution": "Some of these results are doubtful; see the notes after them.", "structure": {"cell": {"a": 6.092, "b": 11.284, "c": 10.422, "beta": 108.44}, "sites": [["Zn", "2a", 0, 0, 0], ["C", "4e", 0.0411, 0.2451, 0.5698], ["C", "4e", 0.1094, 0.1266, 0.5858], ["C", "4e", 0.1255, 0.7048, 0.3725], ["C", "4e", 0.2809, 0.2237, 0.9433], ["C", "4e", 0.3472, 0.1577, 0.4595], ["O", "4e", 0.2495, 0.5241, 0.6882], ["N", "4e", 0.1292, 0.18, -0.0011], ["N", "4e", 0.1956, 0.5923, 0.3938], ["N", "4e", 0.2256, 0.7415, 0.7914], ["N", "4e", 0.2621, 0.083, 0.5313], ["N", "4e", 0.3411, 0.577, 0.3228], ["N", "4e", 0.359, 0.6765, 0.2617], ["H", "4e", 0.037, 0.0667, 0.6433], ["H", "4e", 0.2489, 0.6033, 0.7299], ["H", "4e", 0.352, 0.1629, 0.8861], ["H", "4e", 0.4075, 0.5058, 0.6894], ["H", "4e", 0.4709, 0.1229, 0.414]], "relaxed_in": "r²SCAN+rVV10", "starting_structure": "a measured one from the Crystallography Open Database"}, "values": {"sites": {"Zn": {"Vzz_1e21_V_per_m2": 1.68, "asymmetry": 0.27, "isotope": "67Zn", "quadrupole_coupling_size_MHz": 4.95, "highest_NQR_line_MHz": 1.46}, "C1": {"Vzz_1e21_V_per_m2": 2.2, "asymmetry": 0.86}, "C2": {"Vzz_1e21_V_per_m2": 3.14, "asymmetry": 0.53}, "C3": {"Vzz_1e21_V_per_m2": -1.35, "asymmetry": 0.78}, "C4": {"Vzz_1e21_V_per_m2": 2.99, "asymmetry": 0.8}, "C5": {"Vzz_1e21_V_per_m2": 3.51, "asymmetry": 0.69}, "O": {"Vzz_1e21_V_per_m2": -12.3, "asymmetry": 0.75, "isotope": "17O", "quadrupole_coupling_size_MHz": 7.59, "highest_NQR_line_MHz": 2.09}, "N1": {"Vzz_1e21_V_per_m2": -7.68, "asymmetry": 0.3, "Vzz_axis": "at 57° to its shortest bond (to C)", "isotope": "14N", "quadrupole_coupling_size_MHz": 3.79, "highest_NQR_line_MHz": 3.13}, "N2": {"Vzz_1e21_V_per_m2": -6.65, "asymmetry": 0.71, "Vzz_axis": "at 40° to its shortest bond (to C)", "isotope": "14N", "quadrupole_coupling_size_MHz": 3.28, "highest_NQR_line_MHz": 3.04}, "N3": {"Vzz_1e21_V_per_m2": -7.73, "asymmetry": 0.48, "Vzz_axis": "at 42° to its shortest bond (to C)", "isotope": "14N", "quadrupole_coupling_size_MHz": 3.82, "highest_NQR_line_MHz": 3.32}, "N4": {"Vzz_1e21_V_per_m2": -10.9, "asymmetry": 0.51, "Vzz_axis": "at 59° to its shortest bond (to C)", "isotope": "14N", "quadrupole_coupling_size_MHz": 5.37, "highest_NQR_line_MHz": 4.71}, "N5": {"Vzz_1e21_V_per_m2": -8.36, "asymmetry": 0.64, "Vzz_axis": "at 51° to its shortest bond (to N)", "isotope": "14N", "quadrupole_coupling_size_MHz": 4.13, "highest_NQR_line_MHz": 3.77}, "N6": {"Vzz_1e21_V_per_m2": -9.3, "asymmetry": 0.44, "Vzz_axis": "at 53° to its shortest bond (to N)", "isotope": "14N", "quadrupole_coupling_size_MHz": 4.6, "highest_NQR_line_MHz": 3.96}, "H1": {"Vzz_1e21_V_per_m2": 2.76, "asymmetry": 0.08, "isotope": "2H", "quadrupole_coupling_size_MHz": 0.191, "highest_NQR_line_MHz": 0.147}, "H2": {"Vzz_1e21_V_per_m2": 2.82, "asymmetry": 0.14, "isotope": "2H", "quadrupole_coupling_size_MHz": 0.195, "highest_NQR_line_MHz": 0.153}, "H3": {"Vzz_1e21_V_per_m2": 2.78, "asymmetry": 0.06, "isotope": "2H", "quadrupole_coupling_size_MHz": 0.192, "highest_NQR_line_MHz": 0.147}, "H4": {"Vzz_1e21_V_per_m2": 3.41, "asymmetry": 0.11, "isotope": "2H", "quadrupole_coupling_size_MHz": 0.236, "highest_NQR_line_MHz": 0.183}, "H5": {"Vzz_1e21_V_per_m2": 2.72, "asymmetry": 0.05, "isotope": "2H", "quadrupole_coupling_size_MHz": 0.188, "highest_NQR_line_MHz": 0.143}}}, "ground_state": {"method": "r²SCAN+rVV10", "program": "dft", "energy_above_hull_meV_per_atom": 248, "magnetic_order": "none"}, "notes_on_the_results": {"notes": ["By Löwdin's projections, N4's p orbital along the axis of Vzz holds 1.63 electrons, and the two across it 1.11 each on average; N5's p orbital along the axis of Vzz holds 1.46 electrons, and the two across it 1.08 each on average; N6's p orbital along the axis of Vzz holds 1.49 electrons, and the two across it 1.06 each on average. These counts move charge from anions to cations, so they compare only between sites with like neighbours, and to about 0.03 electron. In our tests such counts followed large changes of a gradient, but not always those of about 10%.", "Where the asymmetry is near 1, Vzz's sign and axis say little.", "The remaining notes are on the crystal's structure and ground state.", "Its volume ends 5% smaller than in the measured structure from which it began. The calculation leaves out thermal and zero-point expansion."]}, "run_times": {"this_property": ["r²SCAN+rVV10 single point with electric field gradients (70 atoms, 60 k-points): 36 s on 16 vCPUs (Intel Xeon).", "r²SCAN+rVV10 single point (70 atoms, 60 k-points): 50 s on 16 vCPUs (Intel Xeon).", "Together these used 23 vCPU-minutes."]}}